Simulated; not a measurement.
{"layers_of": "acac", "formula": "C5H7O2", "series": "Only the coverage changes.", "abbreviations": {"acac": "acetylacetonate, C5H7O2"}, "face": "NiAl(110)", "about": "Part of a network of reactions for the thermal atomic layer deposition of NiAl on itself. The slab was cut from the crystal at rev-vdW-DF2's lattice (a = 2.881 Å), and is 6.2 Å thick, with its lowest 50% of atoms held and Al and Ni outermost. In rev-vdW-DF2 it had the lowest surface energy of 8 endings of 5 low-index faces that aren't polar, each in its smallest cell, at chemical potentials midway between those of the film's equilibria with its two neighbouring solids. In rev-vdW-DF2's tests of this slab with Cl, CO and an adatom, a finer k-mesh than the energies' moved an energy of adsorption by up to 0.02 eV (1.2%), a wider cell (where the site was the same) by 0.01 eV (1.1%), and more held layers by 0.04 eV (2.9%), where the percentages are of those energies' mean size.", "method": "Plane-wave PAW DFT in our DFT code. rev-vdW-DF2 made the structures and vibrations, from starts that learned potentials proposed, and r²SCAN+rVV10, optB88-vdW and RPBE are single points on those structures. optB88-vdW is close kin to rev-vdW-DF2, so their agreement shows little. RPBE has no dispersion, so it binds large fragments too weakly, to the slab and to each other. A star marks what is adsorbed. Energies are electronic, with no zero-point energy unless they say so. PET-MAD ran with D3 dispersion. The slab is Al32Ni32, with its lowest 32 atoms held, in a cell of 0.94 nm² by 27.5 Å, with a dipole correction. Its k-mesh is 2×2 shifted for structures and 3×3 for energies, which are extrapolated from a Gaussian smearing of 0.2 eV. Each energy had a search for lower electronic states. rev-vdW-DF2's also tested for a magnet, and the other methods have spin only where it found one. Each layer is the lowest that was found with every copy whole and touching the slab, and with no atom of the slab over about 1.8 Å from its site. It has to repeat with the cell, so an order that doesn't fit is missed. Copies may not come within bonding distance, of about 1.25 single bonds, except by metal, Si or B atoms, or as bare P. Nothing here tests a layer against breaking up, or against a compound of the film. The cell holds only a few copies, and some counts can't pack evenly in it. So where the binding jumps, and by how much, depends on the cell as well as on the ligand. ", "known_errors": ["Against 9 binding energies of H, O and small molecules on Ru, Rh and Ir, derived from measurements, the mean absolute error was 0.33 eV (29% of the mean size) in rev-vdW-DF2, 0.49 (43%) in r²SCAN+rVV10, 0.33 (29%) in optB88-vdW and 0.29 (25%) in RPBE. In rev-vdW-DF2, all of them were too strong. RPBE's error is mostly that of NH₃ and two alkanes, which it binds too weakly or not at all. In rev-vdW-DF2, 7 differences between them of over 0.2 eV (0.61 on average) were 25% off, and 100% had the right sign. So rev-vdW-DF2 missed our pass mark (0.2 eV and 25%, with differences under 50% off and 85% right in sign). Trends between faces are barely tested. No measured case had a halogen, a precursor or a large ligand, or was on Mo or a compound.", "Against the 7 densest layers seen in vacuum on Ru and Rh, the mean absolute error was 0.10 of a layer (17% of the mean size) in rev-vdW-DF2, 0.14 (23%) in r²SCAN+rVV10, 0.10 (17%) in optB88-vdW and 0.08 (14%) in RPBE. Ours end where one more molecule binds by under 30 kT, partly at assumed temperatures, and Cl's and Br's were 56% and 31% too dense in rev-vdW-DF2, though slow sticking may limit the measured ones. Against 2 measured falls of binding with coverage on Ru, the mean absolute error was 0.18 eV (41% of the mean size) in rev-vdW-DF2, 0.15 (34%) in r²SCAN+rVV10, 0.18 (40%) in optB88-vdW and 0.07 (16%) in RPBE. So rev-vdW-DF2 met our pass mark (20% in the layers, and 0.2 eV and 50% in the falls). No measured case was of a large ligand, or on Mo or a compound.", "For 42 random fragments and faces, a search twice as long from another seed differed by 0.010 eV a copy on average over 216 counts (4% of their mean change with coverage), and 0.24 at worst, where no atom of the slab had moved by over 0.8 Å. Where one had, it was 0.037 eV a copy on average over 69 counts (11% of their mean change with coverage), and 0.23 at worst.", "In 54 random cases with no spin in the narrower cells, VASP's r²SCAN+rVV10 gave the changes in a copy's mean energy with coverage within 0.011 eV of this program's on average (2.4% of their mean size), and 0.05 eV at worst."], "search": "At each count the learned potential PET-MAD began 48 to 96 relaxations, of ordered and random arrangements and of changes to the lowest. Another learned potential also ranked the lowest, with short anneals. DFT relaxed up to 5 of each count, and a lower one may exist.", "reaction": "5 CH4(g) + 2 H2O(g) → acac* + 8.5 H2(g)", "how_to_read": "A further copy's energy is the mean for those added since the row before. Structures have z from the clean slab's highest atom, and leave out H. Distances between copies leave out H.", "clean_face_in_rev-vdW-DF2": {"sides_Å": [[9.98, 0.0], [-3.33, 9.41]], "repeats_of_its_smallest_cell": 8, "work_function_eV": 4.89, "highest_atoms_Å": "Al 5.82 4.70 -2.10; Al 0.83 4.70 -2.10; Al 4.16 2.35 -2.10; Al 7.48 0.00 -2.10; Al 9.15 2.35 -2.10; Al 2.49 0.00 -2.10; Al 2.49 7.06 -2.10; Al 7.48 7.06 -2.10; Ni 4.99 7.06 -2.13; Ni 0.00 7.06 -2.13; Ni 3.33 4.70 -2.13; Ni 6.65 2.35 -2.13; Ni 8.32 4.70 -2.13; Ni 1.66 2.35 -2.13; Ni 4.99 0.00 -2.13; Ni 9.98 0.00 -2.13; Al 4.16 5.88 0.00; Al -0.83 5.88 0.00; Al 2.49 3.53 0.00; Al 5.82 1.18 0.00; Al 7.48 3.53 0.00; Al 0.83 1.18 0.00; Al 0.83 8.23 0.00; Al 5.82 8.23 0.00; Ni 6.65 5.88 -0.18; Ni 1.66 5.88 -0.18; Ni 4.99 3.53 -0.18; Ni 8.32 1.18 -0.18; Ni 0.00 3.53 -0.18; Ni 3.33 1.18 -0.18; Ni 3.33 8.23 -0.18; Ni -1.66 8.23 -0.18"}, "layers": [{"copies": 1, "per_nm²": 1.1, "each_further_copy_eV": {"rev-vdW-DF2": 4.01, "r²SCAN+rVV10": 4.61, "optB88-vdW": 3.7, "RPBE": 5.82, "range": "2.12 eV, 47% of their mean size (0.91 eV without RPBE)", "signs": "agree"}, "in_rev-vdW-DF2": {"copies_by_their_bonds": {"O to 1 Al (×2)": 1}, "bonds_to_the_slab_Å": {"O–Al": "1.83"}, "mean_bader_charge_e": -0.98, "work_function_eV": 3.79, "largest_move_of_a_slab_atom_Å": 0.21, "structure_Å": "C 8.71 7.50 3.73; C 8.38 6.19 3.07; O 9.09 5.90 2.04; C 7.36 5.38 3.58; C 6.94 4.14 3.08; C 5.81 3.40 3.73; O 7.45 3.58 2.04"}}, {"copies": 2, "per_nm²": 2.1, "each_further_copy_eV": {"rev-vdW-DF2": 3.9, "r²SCAN+rVV10": 4.54, "optB88-vdW": 3.5, "RPBE": 6.06, "range": "2.56 eV, 57% of their mean size (1.04 eV without RPBE)", "signs": "agree"}, "mean_of_all_copies_eV": {"rev-vdW-DF2": 3.96, "r²SCAN+rVV10": 4.58, "optB88-vdW": 3.6, "RPBE": 5.94}, "in_rev-vdW-DF2": {"copies_by_their_bonds": {"O to 1 Al (×2)": 2}, "bonds_to_the_slab_Å": {"O–Al": "1.85"}, "to_the_nearest_other_copy_Å": "3.39", "mean_bader_charge_e": -1.01, "work_function_eV": 3.28, "largest_move_of_a_slab_atom_Å": 0.21, "structure_Å": "C 5.35 9.91 3.75; C 5.04 8.61 3.08; O 5.77 8.32 2.06; C 4.00 7.79 3.56; C 3.60 6.56 3.03; C 2.42 5.83 3.60; O 4.18 5.98 2.04; C 7.01 5.21 3.75; C 6.70 3.90 3.08; O 7.43 3.62 2.06; C 5.66 3.09 3.56; C 5.26 1.85 3.03; C 4.08 1.13 3.61; O 5.84 1.27 2.04"}}, {"copies": 3, "per_nm²": 3.2, "each_further_copy_eV": {"rev-vdW-DF2": 4.52, "r²SCAN+rVV10": 5.09, "optB88-vdW": 4.09, "RPBE": 7.22, "range": "3.13 eV, 60% of their mean size (1.00 eV without RPBE)", "signs": "agree"}, "mean_of_all_copies_eV": {"rev-vdW-DF2": 4.15, "r²SCAN+rVV10": 4.75, "optB88-vdW": 3.76, "RPBE": 6.37}, "in_rev-vdW-DF2": {"copies_by_their_bonds": {"O to 1 Al (×2)": 3}, "bonds_to_the_slab_Å": {"O–Al": "1.83 to 1.90"}, "to_the_nearest_other_copy_Å": "3.22 to 3.26", "mean_bader_charge_e": -1.06, "work_function_eV": 2.82, "largest_move_of_a_slab_atom_Å": 0.33, "structure_Å": "C 5.13 9.66 4.05; C 4.97 8.41 3.24; O 5.71 8.32 2.20; C 4.03 7.46 3.67; C 3.72 6.24 3.08; C 2.64 5.37 3.65; O 4.31 5.78 2.03; C 3.11 -1.78 4.26; C 3.95 -0.92 3.36; O 4.09 -1.35 2.16; C 4.44 0.29 3.86; C 5.21 1.24 3.19; C 5.44 2.58 3.82; O 5.75 1.04 2.04; C 1.60 1.94 3.41; C 0.41 2.54 2.75; O 0.21 2.19 1.51; C -0.41 3.48 3.39; C -1.62 3.99 2.88; C -2.33 5.14 3.51; O -2.15 3.49 1.82"}}, {"copies": 4, "per_nm²": 4.3, "each_further_copy_eV": {"rev-vdW-DF2": 5.68, "r²SCAN+rVV10": 5.97, "optB88-vdW": 5.33, "RPBE": 9.97, "range": "4.64 eV, 69% of their mean size (0.64 eV without RPBE)", "signs": "agree"}, "mean_of_all_copies_eV": {"rev-vdW-DF2": 4.53, "r²SCAN+rVV10": 5.06, "optB88-vdW": 4.16, "RPBE": 7.27}, "in_rev-vdW-DF2": {"copies_by_their_bonds": {"O to 1 Al (×2)": 4}, "bonds_to_the_slab_Å": {"O–Al": "1.84 to 1.85"}, "to_the_nearest_other_copy_Å": "2.89", "mean_bader_charge_e": -1.23, "work_function_eV": 2.58, "largest_move_of_a_slab_atom_Å": 0.24, "structure_Å": "C -0.99 5.92 4.41; C -0.22 5.39 3.22; O -0.65 5.71 2.03; C 0.89 4.59 3.52; C 1.78 3.98 2.66; C 2.93 3.16 3.12; O 1.64 4.09 1.35; C 2.34 10.62 4.41; C 3.10 10.09 3.22; O 2.68 10.41 2.03; C 4.21 9.30 3.52; C 5.10 8.68 2.66; C 6.26 7.86 3.12; O 4.96 8.80 1.35; C 10.90 1.04 4.41; C 10.14 1.59 3.22; O 10.59 1.29 2.03; C 9.03 2.37 3.52; C 8.15 3.00 2.66; C 6.99 3.82 3.12; O 8.30 2.91 1.35; C 4.25 5.74 4.41; C 3.49 6.29 3.22; O 3.94 6.00 2.03; C 2.37 7.07 3.52; C 1.50 7.70 2.66; C 0.34 8.52 3.12; O 1.65 7.61 1.35"}}, {"copies": 5, "per_nm²": 5.3, "mean_of_all_copies_eV": {"rev-vdW-DF2": 5.26, "r²SCAN+rVV10": 5.88, "optB88-vdW": 4.88, "RPBE": 7.79}, "in_rev-vdW-DF2": {"copies_by_their_bonds": {"O to 1 Al": 3, "O to 1 Al; O to 1 Al and 1 Ni": 1, "O to 1 Al (×2)": 1}, "bonds_to_the_slab_Å": {"O–Al": "1.83 to 1.90", "O–Ni": "2.16"}, "to_the_nearest_other_copy_Å": "2.66 to 2.81", "mean_bader_charge_e": -0.91, "work_function_eV": 3.68, "largest_move_of_a_slab_atom_Å": 1.26, "structure_Å": "C 2.63 6.31 3.66; C 3.99 5.71 3.66; O 4.59 5.61 2.50; C 4.48 5.40 4.94; C 5.68 4.82 5.48; C 5.89 4.98 6.98; O 6.54 4.19 4.84; C 7.71 2.42 2.79; C 9.07 1.85 2.70; O 9.55 1.58 1.49; C 9.76 1.61 3.87; C 11.08 1.15 3.94; C 11.78 1.18 5.25; O 11.72 0.76 2.88; C 1.12 4.21 5.89; C 0.79 4.18 4.39; O 1.61 3.73 3.56; C -0.48 4.75 4.09; C -0.96 5.25 2.89; C -2.18 6.09 2.88; O -0.35 5.10 1.73; C 3.75 8.73 2.18; C 5.00 8.46 2.90; O 6.04 8.25 2.12; C 4.91 8.52 4.28; C 5.85 8.33 5.34; C 5.30 8.56 6.74; O 7.05 8.04 5.20; C 1.32 12.20 2.88; C 1.36 10.76 2.64; O 1.55 10.31 1.41; C 1.14 9.85 3.65; C 0.65 8.55 3.42; C 0.11 7.81 4.59; O 0.56 7.99 2.26"}}], "denser_layers": "The search stopped once further copies bound over 3.5 eV more weakly than a lone one on PET-MAD. ", "lower_structures": ["In rev-vdW-DF2, with 5 in the cell, a start in which one of the slab's atoms left its site ended 2.35 eV a cell lower, so that layer is at best metastable."], "whether_the_methods_agree_on_further_copies": {"margin_eV": 0.05, "on_each_member's_sign": {"agree": 4, "disagree": 0}, "on_each_pair's_order": {"agree": 5, "disagree": 1}}, "doubts": ["Some of these results are doubtful; see the notes after them."], "notes_on_the_results": {"doubts": ["With 5 in the cell, atoms of the slab move by up to 1.3 Å, which the listed structures don't show. So those energies include a lifting of atoms or a rebuilding of the face, which wasn't searched for itself. They can lie several eV a cell above the lowest, so no further copy's energy is listed between such a row and the next."]}, "run_times": ["a search for a fragment's layers with the learned potential PET-MAD (148 atoms): 3,508 s on 16 vCPUs (AMD EPYC).", "anneals by molecular dynamics, and relaxations with a learned potential, and not DFT, 5 runs (78 to 134 atoms): 55 to 142 s each on one shared H100.", "relaxations with a learned potential, and not DFT, 5 runs (78 to 134 atoms): 2 to 5 s each on one shared H100.", "rev-vdW-DF2 relaxation of a slab in our DFT code, 22 runs (64 to 134 atoms): 23 to 783 s each on 16 vCPUs (AMD EPYC, Intel Xeon).", "rev-vdW-DF2 single point on a slab in our DFT code, with a search for lower electronic states, 7 runs (64 to 134 atoms): 13 to 293 s each on 16 vCPUs (AMD EPYC).", "r²SCAN+rVV10 single point on a slab in our DFT code, with a search for lower electronic states, 6 runs (64 to 134 atoms): 83 to 172 s each on 16 vCPUs (AMD EPYC, Intel Xeon).", "optB88-vdW single point on a slab in our DFT code, with a search for lower electronic states, 6 runs (64 to 134 atoms): 24 to 47 s each on 16 vCPUs (AMD EPYC).", "RPBE single point on a slab in our DFT code, with a search for lower electronic states, 6 runs (64 to 134 atoms): 21 to 43 s each on 16 vCPUs (AMD EPYC)."]}